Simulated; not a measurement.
{"formula": "Sr2MgTe3", "space_group": "Pnma", "property": "refractive index and optical absorption", "method": {"name": "r²SCAN+rVV10 by independent particles, moved to HSE06's gap, without excitons, local fields, phonons or spin–orbit coupling", "program": "dft", "known_error": "In our tests on 54 crystals with direct gaps over 1.2 eV, it missed the refractive index measured below the gap by 3% on average, while Abbe numbers were about a quarter too high, and absorption near the edge was often only half the measured."}, "notes": ["If p, d or f levels of Te form a band edge, spin–orbit coupling mixes them, which can brighten a weak or forbidden transition, though not one that parity forbids, and can shrink the spread between polarisations.", "The onsets share the error of HSE06's gap. In our tests on 150 semiconductors to which it gave 1 to 4 eV, HSE06 missed the measured gap by 0.3 eV on average, and was up to about 1 eV too narrow in ionic ones.", "The remaining notes are on the crystal's structure and ground state.", "The gap in r²SCAN+rVV10 is typically 20 to 30% too narrow, by our tests.", "With spin–orbit coupling a gap in r²SCAN+rVV10 is usually too narrow, so it needn't be nearer the real one than the gap without."], "caution": "Some of these results are doubtful; see the notes after them.", "values": {"refractive_index_at_long_wavelengths": 2.43, "electronic_permittivity": 5.91, "refractive_index_at_589_nm": 2.61, "refractive_index_at_589_nm_by_polarisation": {"along a": 2.63, "along b": 2.58, "along c": 2.63}, "birefringence_at_long_wavelengths": 0.033, "birefringence_at_589_nm": 0.049, "abbe_number": null, "onset_of_direct_absorption_at_1_per_μm_eV": 2.94, "onset_above_band_gap_eV": 0.51, "onset_of_direct_absorption_at_10_per_μm_eV": 3.47, "direct_absorption_at_589_nm_per_μm": 0, "efficiency_of_an_ideal_solar_cell_0.5_μm_thick_by_direct_absorption_percent": 4.6}, "structure": {"cell": {"a": 9.527, "b": 4.583, "c": 18.557}, "sites": [["Sr", "4c", 0.0719, 0.25, 0.2148], ["Sr", "4c", 0.2389, 0.25, 0.9616], ["Mg", "4c", 0.1239, 0.25, 0.6344], ["Te", "4c", 0.0213, 0.25, 0.4042], ["Te", "4c", 0.1923, 0.25, 0.7785], ["Te", "4c", 0.3849, 0.25, 0.5725]], "relaxed_in": "r²SCAN+rVV10", "starting_structure": "a calculated one from the Alexandria database"}, "ground_state": {"method": "r²SCAN+rVV10", "program": "dft", "energy_above_hull_meV_per_atom": 59, "magnetic_order": "none"}, "notes_on_the_results": {"notes": ["Every transition is moved up by 0.35 eV, which makes the least direct gap 2.43 eV, as in HSE06. That is also its band gap.", "The transition across r²SCAN+rVV10's least direct gap, at Γ, is forbidden or nearly so: its Kane energy 2|p|²/m is under 0.01 eV. The first transition at that point whose mean Kane energy is 1 eV or more lies 0.92 eV higher.", "Direct absorption that is under 1 per μm, but can still matter in a thick piece, begins at the least direct gap of 2.43 eV.", "Some polarisation reaches 1 per μm at 2.86 eV, and at 3.08 eV all of them do, a spread of 0.22 eV. By axis, it is first reached at 2.90 eV along a, 2.86 eV along b and 3.08 eV along c.", "Up to 9 eV, the mean ε₂, smoothed by 0.1 eV, has a peak of 13 at 5.2 eV.", "The mean index rises by 0.1618 from 656 to 486 nm, for an Abbe number of 10.0, which doesn't count, since the crystal absorbs at or near those wavelengths.", "Sunlight (AM1.5G) offers 7.2 mA/cm² above the band gap of 2.43 eV, of which a film 500 nm thick on a mirror, with no reflection at its front, absorbs 2.4. With only the radiative loss of a perfect absorber with that gap, a film's efficiency would be 4.6%.", "Spin–orbit coupling, which is left out, narrows the least direct gap by 0.23 eV, and may move the onsets by as much.", "The remaining notes are on the crystal's structure and ground state.", "The ground state's band edges weren't searched for again with spin–orbit coupling, so its gap with that may be too wide."]}, "run_times": {"this_property": ["HSE06 single point with band energies (24 atoms, 10 k-points, bands at 5 k-points): 54 s on 32 vCPUs (Intel Xeon).", "r²SCAN+rVV10 single point with independent-particle optics (24 atoms, 30 k-points, 335 bands, k·p interpolation between the k-points): 2.2 min on 16 vCPUs (Intel Xeon).", "r²SCAN+rVV10 single point with independent-particle optics (24 atoms, 30 k-points, 1 k-point for the optics, 88 empty bands): 70 s on 16 vCPUs (Intel Xeon).", "Together these used 83 vCPU-minutes."]}}